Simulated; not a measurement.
{"formula": "V2Pd3Au2", "space_group": "P-1", "property": "Bader charges", "method": {"name": "r²SCAN, with Bader's analysis of the density", "program": "our DFT code", "known_error": "In our tests on over 100 crystals, our DFT code's and VASP's mean charges of an element differed by 0.01 e in the median, and by about 0.3 e at most, in perchlorates, where our DFT code's match a calculation with all the electrons."}, "notes": ["Sites are numbered by element in the order of the structure's list, and are given only where an element's atoms differ by 0.05 e or more.", "A Bader charge is not an oxidation state: in a salt it's usually smaller, and in an alloy it also counts how the atoms share the space.", "Our own script averages the atoms' charges, and gives any maximum of the density on a bond between two like atoms of a non-metal or metalloid to those atoms.", "Electrons between the atoms, as in an electride, count as an atom's unless the density has a maximum there.", "The values leave out spin–orbit coupling."], "caution": "The crystal's structure or ground state is in some doubt; see the notes after the results.", "values": {"mean_charges_e": {"V": 0.92, "Pd": -0.4, "Au": -0.31}, "charges_of_unlike_sites_e": {"Pd1": -0.64, "Pd2": -0.29}, "mean_basin_volumes_Å3": {"V": 11.4, "Pd": 16.4, "Au": 17.9}}, "structure": {"cell": {"a": 2.795, "b": 4.767, "c": 8.485, "alpha": 84.48, "beta": 89.72, "gamma": 73.38}, "sites": [["V", "2i", 0.2993, 0.4342, 0.1349], ["Pd", "1a", 0, 0, 0], ["Pd", "2i", 0.4224, 0.15, 0.7283], ["Au", "2i", 0.1389, 0.7175, 0.5792]], "relaxed_in": "r²SCAN", "starting_structure": "a calculated one from the Alexandria database"}, "ground_state": {"method": "r²SCAN", "program": "our DFT code", "energy_above_hull_meV_per_atom": 83, "magnetic_order": "antiferromagnetic"}, "notes_on_the_results": {"notes": ["The remaining notes are on the crystal's structure and ground state.", "The crystal's relaxation began in space group C2/m with 7 atoms in the primitive cell, and didn't keep that symmetry.", "Only some starts reach its moments, and DFT often gives such a metal moments that the real one lacks, so this one's may not be real."]}, "run_times": {"this_property": ["Our DFT code, r²SCAN single point with Bader charges (14 atoms, 480 k-points, spin-polarised): 4.0 min on 16 vCPUs (Intel Xeon)."]}}